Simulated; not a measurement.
{"formula": "SrZnOS", "space_group": "Cmc2_1", "property": "orbital make-up of the electronic states", "method": {"name": "r²SCAN, with Löwdin's projections of the states", "program": "our DFT code", "known_error": "In our tests on 61 crystals, our DFT code and VASP agreed within 0.05 eV on a centre and 1 point on a share nine times in ten, but another choice of orbitals often changes a share by 10 to 60% of itself, and typically moves a centre by 0.1 eV, or by 0.3 for an early metal's d and 0.7 for a metal's p."}, "notes": ["Our DFT code projects the states on free atoms' orbitals, made orthogonal by Löwdin's method, and our own script averages over energy, so counts and shares are approximate.", "A shell's centre is the mean energy of the middle 80% of its filled states, over all its element's atoms, and its marks are the means around their 10% and 90% points. Its count includes its share of the bonds, so a formally empty shell has one too.", "What a shell has below the lowest energy that is counted, as in the 2s bands of N, O and F, is left out, so its count can be short.", "In our tests against measurement (in arXiv:1505.05245 and arXiv:2007.11150), r²SCAN put the d states of Zn and Cd 1.6 to 3.2 eV too high.", "Energies are from the valence-band top, and states are counted down to −12 eV, or −17 for Zn 3d. A shell may have gaps between its marks, so its centre is a mean and needn't be a level. Weight in a distant band can pull a mark far out, and the centre too.", "The shares of the highest filled and the lowest empty state are means over any states that are degenerate with them. Those within 0.3 eV can differ, since a flatter band nearby can outweigh that state.", "The empty d shell of Sr is projected on for the shares, and not for the counts.", "The d shell of Sr is wide enough to take in part of the neighbours' states, so its weight in the filled states can be too high.", "The remaining notes are on the crystal's structure and ground state.", "The gap in r²SCAN is typically 20 to 30% too narrow, by our tests."], "caution": "Some of these results are doubtful; see the notes after them.", "structure": {"cell": {"a": 3.917, "b": 13.339, "c": 5.969}, "sites": [["Sr", "4a", 0, 0.1511, 0], ["Zn", "4a", 0, 0.4325, 0.076], ["O", "4a", 0, 0.4454, 0.4052], ["S", "4a", 0, 0.1664, 0.4978]], "relaxed_in": "r²SCAN", "starting_structure": "a calculated one from the Open Quantum Materials Database"}, "values": {"filled_shells": {"Zn 3d": {"electrons_per_atom": 9.9, "centre_eV": -5.15, "lower_mark_eV": -5.7, "upper_mark_eV": -3.6}, "O 2p": {"electrons_per_atom": 5.4, "centre_eV": -1.9, "lower_mark_eV": -5.0, "upper_mark_eV": -0.6}, "S 3p": {"electrons_per_atom": 5.3, "centre_eV": -1.54, "lower_mark_eV": -3.8, "upper_mark_eV": -0.5}}, "shares_within_0.3_eV_of_the_valence_band_top_percent": {"S 3p": 55, "O 2p": 32, "Zn 3d": 9, "Sr 4d": 2, "the rest": 2}, "shares_within_0.3_eV_of_the_conduction_band_bottom_percent": {"S 3p": 5, "Sr 4d": 4, "O 2p": 3, "the rest": 88}, "shares_of_the_highest_filled_state_percent": {"S 3p": 68, "O 2p": 22, "Zn 3d": 8, "Sr 4d": 1, "the rest": 1}, "shares_of_the_lowest_empty_state_percent": {"Sr 4d": 3, "S 3p": 3, "O 2p": 2, "the rest": 92}}, "ground_state": {"method": "r²SCAN", "program": "our DFT code", "energy_above_hull_meV_per_atom": 9, "magnetic_order": "none"}, "notes_on_the_results": {"notes": ["The rest of the states lies in shells that aren't named, such as most elements' outer s, or in no orbital, as between the atoms. At the conduction-band bottom it is so large that the named shells are a poor description. Most metals' empty p shells aren't projected on, so their neighbours' counts and shares take in part of that weight.", "The remaining notes are on the crystal's structure and ground state.", "The crystal lies 9 meV per atom above another structure of this formula, one from OQMD in space group P6_3mc."]}, "run_times": {"this_property": ["Our DFT code, r²SCAN single point with density of states, 2 runs (8 atoms, 245 k-points, 2,250-point k-mesh for the density of states): 24 to 34 s each on 16 vCPUs (AMD EPYC).", "Of these, the runs added for the analysis of the shells (methods run: r²SCAN) used 6.4 vCPU-minutes.", "Of these, the runs added for the analysis of the band edges (methods run: r²SCAN) used 9.1 vCPU-minutes.", "A calculation may also rest on runs that weren't added for it."]}}